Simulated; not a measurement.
{"formula": "Li2VOF4", "space_group": "Cc", "property": "effective masses", "method": {"name": "r²SCAN+U without spin–orbit coupling or phonons, as the bare bands' conductivity masses, averaged over each edge's carriers at 300 K", "program": "The DFT code and BoltzTraP2 26.3.1"}, "notes": ["A carrier's mass is the harmonic mean over directions.", "The distance to the next band is the least at one k-point, among the states within 0.1 eV of the edge.", "A density-of-states mass is that of one band with both spins which would hold as many carriers.", "The moments are held in their order, which a real crystal may have lost at 300 K. Another order, even of nearly the same energy, can halve or double a heavy mass.", "Values are capped at 50 mₑ. A heavier mass is only rough, and the interpolation's noise can make it far too light.", "These masses can depend strongly on the U, and with the same U two codes differed by a quarter in one of our tests. Real carriers in such a crystal may hop as small polarons, which are left out.", "Coordinates of k are in the reciprocal axes of the conventional cell.", "The remaining notes are on the crystal's structure and ground state.", "In our tests on five chlorides and bromides, the gap in r²SCAN with a U was up to 1.5 eV too narrow. We have tested no fluoride, whose gap may be several eV too narrow.", "r²SCAN+U can choose the wrong magnetic order, or give one to a crystal that really has none.", "A U can give moments to a compound with one d electron that really has none, as it does the metal SrVO₃, and VO₂, whose ions really pair."], "caution": "Some of these results are doubtful; see the notes after them.", "structure": {"cell": {"a": 3.693, "b": 9.663, "c": 9.901, "beta": 90.64}, "sites": [["Li", "4a", 0, 0.1388, 0], ["Li", "4a", 0.0031, 0.1886, 0.6751], ["V", "4a", 0.0595, 0.1349, 0.3679], ["O", "4a", 0.002, 0.3447, 0.8584], ["F", "4a", -0.0015, 0.2255, 0.188], ["F", "4a", 0.0099, 0.0508, 0.5383], ["F", "4a", 0.4906, 0.4534, 0.3056], ["F", "4a", 0.4987, 0.1965, 0.9759]], "relaxed_in": "r²SCAN+U (U = 1 eV on V)", "starting_structure": "a calculated one from the Materials Project"}, "values": {"electron_mass_mₑ": 3.1, "electron_masses_by_direction_mₑ": {"along a": 1.0, "along c": "over 50", "along b": "over 50"}, "electron_density_of_states_mass_mₑ": 9.8, "effective_density_of_conduction_states_at_300_K_per_cm3": 7.7e+20, "conduction_bottom_at": "zone-boundary point k = (0, 1, 0)", "distance_to_the_next_conduction_band_of_its_spin_eV": 0.0, "distance_to_the_conduction_bottom_of_the_other_spin_eV": 0.8, "hole_mass_mₑ": "over 50", "hole_masses_by_direction_mₑ": {"along a": "over 50", "along b": "over 50", "along c": "over 50"}, "hole_density_of_states_mass_mₑ": 26, "effective_density_of_valence_states_at_300_K_per_cm3": 3.3e+21, "valence_top_at": "zone-boundary point k = (0.5, 0.5, 0)", "distance_to_the_next_valence_band_of_its_spin_eV": 0.0, "distance_to_the_valence_top_of_the_other_spin_eV": 2.27}, "ground_state": {"method": "r²SCAN+U", "program": "dft", "energy_above_hull_meV_per_atom": 19, "magnetic_order": "ferromagnetic", "kind_of_order_is_decided_in_this_method": false}, "notes_on_the_results": {"notes": ["Electrons, whose edge lies at the zone-boundary point k = (0, 1, 0): 1.04 mₑ along a, 470 along c and 910 along b, with a harmonic mean of 3.11. Their density-of-states mass, that of one band with both spins which would hold as many carriers as all their valleys do, is 9.80 mₑ. Two bands of one spin meet at the edge, to within 5 meV. The other spin's edge lies about 0.80 eV higher.", "Holes, whose edge lies at the zone-boundary point k = (0.5, 0.5, 0): 97 mₑ along a, 130 along b and 270 along c, with a harmonic mean of 140. Their density-of-states mass, that of one band with both spins which would hold as many carriers as all their valleys do, is 26.1 mₑ. At the edge's own wavevector, the next band of its spin lies 0.05 eV lower. Among the states within 0.1 eV of the edge, that vertical distance falls to zero. The other spin's edge lies about 2.27 eV lower.", "HSE06 puts the conduction bottom at Γ, so the electrons' masses may differ from these.", "The gap of these bands, 1.71 eV, is well under HSE06's, 3.46, but HSE06 can overstate the gaps of such compounds, so either may be the nearer.", "The remaining notes are on the crystal's structure and ground state.", "Another structure of this formula, one from the Materials Project in space group Cc too but with its atoms arranged differently, lies 12 meV per atom below the crystal.", "The magnetic order is undecided, since the lowest states are too close to rank with confidence."], "on_the_method": {"known_error": "We have no test on magnets or on bands as narrow as its electrons' and holes', whose masses depend strongly on the functional and the U, and whose real carriers often hop as small polarons."}}, "run_times": {"this_property": ["r²SCAN+U single point with band energies, 6 runs (16 atoms, 240 k-points, spin-polarised): from 18 s (bands at 1 k-point) to 74 s (bands at 320 k-points) on 16 vCPUs (Intel Xeon), summing to 4.8 min.", "BoltzTraP2, band interpolation and Boltzmann transport (16 atoms, 6 bands, 614 irreducible k-points): 10 s on 4 vCPUs (Intel Xeon).", "Together these used 77 vCPU-minutes."]}}